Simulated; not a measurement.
{"formula": "VClF", "space_group": "C2/m", "property": "refractive index and optical absorption", "method": {"name": "r²SCAN+U+rVV10 by independent particles, moved to HSE06's gap, without excitons, local fields, phonons or spin–orbit coupling", "program": "dft", "known_error": "We have no test on magnets, and in our tests on 54 other crystals with direct gaps over 1.2 eV, it missed the refractive index measured below the gap by 3% on average."}, "notes": ["In a magnet one shift for all transitions is crude, and those within an ion's own shell, which colour many such crystals, are missing. Local fields would lower the index and the absorption most for light polarised perpendicular to its layers. In our tests on four layered semiconductors, that index less the one within the layers was 0.2 to 0.6 too high, so a large birefringence may be half the real one, and a small one many times too small or of the wrong sign.", "The onsets share the error of HSE06's gap. In our tests on 44 magnetic insulators of 3d metals, HSE06 missed the measured gap, mostly an edge of absorption, by 0.7 eV on average, and was usually too wide.", "Coordinates of k are in the reciprocal axes of the conventional cell.", "The remaining notes are on the crystal's structure and ground state.", "In our tests on five chlorides and bromides, the gap in r²SCAN with a U was up to 1.5 eV too narrow. We have tested no fluoride, whose gap may be several eV too narrow.", "r²SCAN+U+rVV10 can choose the wrong magnetic order, or give one to a crystal that really has none."], "structure": {"cell": {"a": 11, "b": 3.432, "c": 5.724, "beta": 109.98}, "sites": [["V", "4i", 0.249, 0, 0.2595], ["Cl", "4i", 0.1075, 0, 0.818], ["F", "4i", 0.3379, 0, 0.6445]], "relaxed_in": "r²SCAN+U+rVV10 (U = 1 eV on V)", "starting_structure": "a calculated one from the Alexandria database"}, "values": {"refractive_index_at_long_wavelengths": 1.76, "electronic_permittivity": 3.1, "refractive_index_at_589_nm": 1.79, "refractive_index_at_589_nm_by_polarisation": {"perpendicular to the bc plane": 1.75, "along b": 1.79, "along c": 1.82}, "birefringence_at_long_wavelengths": 0.056, "birefringence_at_589_nm": 0.064, "abbe_number": 43, "onset_of_direct_absorption_at_1_per_μm_eV": 4.53, "onset_above_band_gap_eV": 0.18, "onset_of_direct_absorption_at_10_per_μm_eV": 5.7, "direct_absorption_at_589_nm_per_μm": 0, "efficiency_of_an_ideal_solar_cell_0.5_μm_thick_by_direct_absorption_percent": 0.0}, "ground_state": {"method": "r²SCAN+U+rVV10", "program": "dft", "energy_above_hull_meV_per_atom": 69, "magnetic_order": "antiferromagnetic"}, "notes_on_the_results": {"notes": ["Every transition is moved up by 1.15 eV, which makes the least direct gap 4.36 eV, as in HSE06. That is also its band gap, to within 0.02 eV.", "The transition across r²SCAN+U+rVV10's least direct gap, at the zone-boundary point k = (0, 0, 0.5), is forbidden or nearly so: its Kane energy 2|p|²/m is under 0.01 eV. No transition at that point up to 3.0 eV higher has a mean Kane energy of 1 eV.", "The polarisations' onsets lie close together: their spread, from where one reaches 1 per μm to where all do, is 0.07 eV.", "Up to 11 eV, the mean ε₂, smoothed by 0.1 eV, has peaks of 0.30 at 5.0 eV, 2.4 at 6.0 eV, 3.9 at 8.7 eV and 5.1 at 9.3 eV."]}, "run_times": {"this_property": ["HSE06 single point with band energies (6 atoms, 72 k-points, bands at 9 k-points, spin-polarised): 28 s on 16 vCPUs (Intel Xeon).", "r²SCAN+U+rVV10 single point with independent-particle optics (6 atoms, 432 k-points, 59 bands, k·p interpolation between the k-points, spin-polarised): 58 s on 16 vCPUs (Intel Xeon).", "r²SCAN+U+rVV10 single point with independent-particle optics (6 atoms, 432 k-points, 1 k-point for the optics, 21 empty bands, spin-polarised): 34 s on 16 vCPUs (Intel Xeon).", "Together these used 32 vCPU-minutes."]}}